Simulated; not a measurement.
{"formula": "ZnSiAsP", "space_group": "Cc", "property": "point defect", "of": {"defect": "O on As's site"}, "method": {"name": "r²SCAN supercell at one k-point, searched from several starting structures in PBEsol, corrected for its size, and set against HSE06's band edges", "program": "VASP 6.6.1, with our DFT code for the band edges and the permittivity, and pydefect 0.10.1 for the correction"}, "notes": ["Charges from +1 to −1 were calculated, in a supercell of 48 atoms whose images lie 10.2 Å apart. There, at one mean-value k-point, away from Γ, VASP relaxed eleven defect structures with PBEsol, and then, with r²SCAN, the best at each charge that the defect held. A relaxation stops, often at its first step in the second functional, once it is predicted to gain under 4 meV more in the first or 8 meV in the second, and that gain is counted. One that runs out of steps may have up to 50 meV left. The size correction (after Kumagai and Oba) uses a static permittivity of 11.8 to 12.0 by axis.", "O₂ is taken as no richer than at 1000 K and 1 bar, and all else is at 0 K.", "Only the nearest neighbours are listed, so longer bonds may be left out.", "The remaining notes are on the crystal's structure and ground state.", "The gap in r²SCAN is typically 20 to 30% too narrow, by our tests."], "structure": {"cell": {"a": 7.771, "b": 7.766, "c": 6.576, "beta": 125.75}, "sites": [["Zn", "4a", 0, 0.1338, 0], ["Si", "4a", 0.0137, 0.3803, 0.4998], ["As", "4a", 0.1403, 0.1307, 0.7499], ["P", "4a", 0.1256, 0.3842, 0.2502]], "relaxed_in": "r²SCAN", "starting_structure": "a calculated one from the Open Quantum Materials Database"}, "values": {"host_band_gap_eV": 1.81, "stable_charges": [1, -1], "transition_levels": [{"charges": "+1/-1", "above_valence_band_eV": 1.35, "below_conduction_band_eV": 0.46}], "formation_energy_with_fermi_level_at_valence_band_top_eV": {"+1": 1.37, "-1": 4.07}, "formation_energy_with_fermi_level_in_mid_gap_eV": 2.27, "growth_for_these_energies": {"favours_the_defect": "most", "chemical_potentials_from_elements_at_0_K_eV": {"O": -4.53, "As": -0.55}, "in_equilibrium_with": ["elemental Zn", "solid ZnSiAs₂ from the Materials Project", "solid SiO₂ from the Materials Project"]}}, "ground_state": {"method": "r²SCAN", "program": "our DFT code", "energy_above_hull_meV_per_atom": 4, "magnetic_order": "none"}, "notes_on_the_results": {"notes": ["Aligned by the mean electrostatic potential, HSE06's valence-band top lies 0.27 eV below r²SCAN's, and its conduction-band bottom 0.11 eV above r²SCAN's, whose gap is 1.43 eV with the supercell's settings. Unless it is said below, a deep level stays put while those edges move, so its depth changes by that edge's shift.", "The level (+1/−1) takes more than one electron at once (negative U), and there the charge 0 lies 0.42 eV higher by a hydrogen-like estimate.", "At a charge of +1, it has 2 Si at 1.71 Å, where As had 2 Si at 2.36 Å and 2 Zn at 2.45 Å (of which 2 Zn are now 3.38 to 3.47 Å away), and lies 0.9 Å off the site. At a charge of −1, it has 2 Si at 1.67 to 1.71 Å, where As had 2 Si at 2.36 Å and 2 Zn at 2.45 Å (of which 2 Zn are now 3.15 to 3.29 Å away), and lies 0.9 Å off the site, and one Si atom has moved 1.3 Å towards the defect's site.", "These energies put the crystal 4 meV per atom above its competing phases of other formulas, which is within the functional's error, so it is taken as level with them, which narrows the chemical potentials' range or fixes them."], "on_the_method": {"known_error": "Twenty donors' levels were 0.15 eV from measured ones on average, but the seven deeper than 0.1 eV were 0.4 off and the worst 1.4; formation energies were 0.5 eV off for Schottky and Frenkel pairs, nearly all in halides, and a like calculation of neutral oxygen vacancies was 0.8 eV off."}}, "run_times": {"this_property": ["Our DFT code, r²SCAN single point (8 atoms, 60 k-points): 10 s on 4 vCPUs (AMD EPYC).", "Our DFT code, HSE06 single point with band energies (8 atoms, 100 k-points, bands at 3 k-points): 83 s on 16 vCPUs (AMD EPYC).", "Our DFT code, r²SCAN single point with band energies (8 atoms, 128 k-points, bands at 4 k-points): 17 s on 4 vCPUs (AMD EPYC).", "Our DFT code, r²SCAN DFPT Γ-point phonons, permittivity and Born charges with their ground state (8 atoms, 128 k-points, 432-point k-mesh for the density and further k-points of its own for the field's response): 75 s on 16 vCPUs (AMD EPYC).", "pydefect, finite-size charge corrections, 10 runs: 2 to 3 s each on 4 vCPUs (AMD EPYC), summing to 23 s.", "Its runs, timed or not, include those on the perfect crystal, and any on an element, but not those behind its hull of competing phases."]}}